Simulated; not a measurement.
{"formula": "PdAsO4", "space_group": "Pnc2", "property": "magnetic ground state among collinear orders", "method": {"name": "r²SCAN", "program": "dft", "known_error": "On insulators without a U in our tests, it told rightly whether a magnet has a net moment or is an antiferromagnet in 124 of 135, missed measured ordered moments by 0.4 μB on average, and gave an order to 9 of 22 that really have none. Its competing phases and elements may have used any of our builds. Put on one zero, their energies agreed within 0.13 meV per atom in nine of ten, but about one magnetic run in fifty ended in another state."}, "notes": ["The moments are spins alone, and a site's is that within a sphere whose radius is about 0.4 of its atom's shortest bond.", "A label such as O2 counts that element's sites, in the structure's order."], "caution": "Some of these results are doubtful; see the notes after them.", "structure": {"cell": {"a": 5.223, "b": 4.351, "c": 5.316}, "sites": [["Pd", "2a", 0, 0, 0], ["As", "2b", 0.5, 0, 0.2957], ["O", "4c", 0.2001, 0.2152, 0.26], ["O", "4c", 0.3594, 0.7493, 0.5354]], "relaxed_in": "r²SCAN", "starting_structure": "a calculated one from the Alexandria database"}, "values": {"magnetic_order": "antiferromagnetic", "kind_of_order_is_decided_in_this_method": true, "net_moment_μB_per_formula_unit": 0.0, "site_moments_μB": {"Pd": [0.5, -0.5], "O2": [0.09, -0.09]}, "list_of_orders": [{"order": "the ground state's order (spins opposed in none of the Pd–Pd pairs at 3.45 Å, all at 5.19 Å and none at 5.35 Å)", "energy_meV_per_magnetic_atom": -29}, {"order": "spins opposed in half of the Pd–Pd pairs at 3.45 Å, all at 5.19 Å and all at 5.35 Å", "energy_meV_per_magnetic_atom": -25}, {"order": "spins opposed in all of the Pd–Pd pairs at 3.45 Å, all at 5.19 Å and none at 5.35 Å", "energy_meV_per_magnetic_atom": -17.6}, {"order": "spins opposed in half of the Pd–Pd pairs at 3.45 Å, none at 5.19 Å and all at 5.35 Å", "energy_meV_per_magnetic_atom": -15.0}, {"order": "parallel spins", "energy_meV_per_magnetic_atom": 0}]}, "ground_state": {"method": "r²SCAN", "program": "dft", "energy_above_hull_meV_per_atom": 105}, "notes_on_the_results": {"notes": ["By their coarse meshes of k-points, the list's energies can be several meV off.", "Spins are parallel out to 4.35 Å, and opposed in all of the Pd–Pd pairs at 5.22 Å and in none at 5.32 Å. The spins form alternating (100) layers, 5.2 Å apart.", "This is the lowest state found from 11 collinear starts. The list's distances and energies, per Pd, are from rougher runs with fewer k-points, on the structure relaxed from parallel spins. With the two compared states relaxed and with the full k-points, this state lies 34 meV per Pd below parallel spins. The list leaves out further states, from −13.7 up.", "Without a U, the gap in r²SCAN of a compound with moments on an open d shell can be several times too narrow."]}}